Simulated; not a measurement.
{"formula": "La2NTeF", "space_group": "I-4m2", "property": "electric field gradients and quadrupole couplings", "method": {"name": "r²SCAN", "program": "dft", "known_error": "In our tests on 74 crystals, 83 quadrupole couplings of various elements lay typically 10% from the measured ones, and within 25% four times in five, though small ones can be far off."}, "notes": ["The gradients are for atoms at rest. Vzz is the tensor's principal value of largest size. A coupling is the size of eQVzz/h, for the isotope's tabulated quadrupole moment Q (Stone, IAEA, INDC(NDS)-0833, 2021).", "Spin–orbit coupling is left out, which can move the gradients at and beside Te. In our tests it moved some heavy elements' by next to nothing, and Bi's in Bi₂Se₃ by over half.", "The remaining notes are on the crystal's structure and ground state.", "The gap in r²SCAN is typically 20 to 30% too narrow, by our tests.", "With spin–orbit coupling a gap in r²SCAN is usually too narrow, so it needn't be nearer the real one than the gap without."], "values": {"sites": {"La": {"Vzz_1e21_V_per_m2": -15.0, "asymmetry": 0.08, "isotope": "139La", "quadrupole_coupling_size_MHz": 74.6, "highest_NQR_line_MHz": 16.0}, "N": {"Vzz_1e21_V_per_m2": 0.25, "asymmetry": 0.0, "Vzz_axis": "along c", "isotope": "14N", "quadrupole_coupling_size_MHz": 0.121, "highest_NQR_line_MHz": 0.091}, "Te": {"Vzz_1e21_V_per_m2": -0.038, "asymmetry": 0.0}, "F": {"Vzz_1e21_V_per_m2": 1.37, "asymmetry": 0.0}}}, "structure": {"cell": {"a": 4.139, "c": 13.339}, "sites": [["La", "4e", 0, 0, 0.3449], ["N", "2c", 0, 0.5, 0.25], ["Te", "2a", 0, 0, 0], ["F", "2d", 0, 0.5, 0.75]], "relaxed_in": "r²SCAN", "starting_structure": "a calculated one from the Alexandria database"}, "ground_state": {"method": "r²SCAN", "program": "dft", "energy_above_hull_meV_per_atom": 79, "magnetic_order": "none"}, "notes_on_the_results": {"notes": ["By Löwdin's projections, N's p orbital along the axis of Vzz holds 1.38 electrons, and the two across it 1.37 each on average. These counts move charge from anions to cations, so they compare only between sites with like neighbours, and to about 0.03 electron. In our tests an imbalance of under 0.2 electron followed the gradient poorly.", "The remaining notes are on the crystal's structure and ground state.", "The crystal lies 79 meV per atom above another structure of this formula, one from our own calculations in space group Cmme."]}, "run_times": {"this_property": ["r²SCAN single point with electric field gradients (5 atoms, 400 k-points): 9 s on 4 vCPUs (AMD EPYC).", "r²SCAN single point (5 atoms, 400 k-points): 12 s on 4 vCPUs (AMD EPYC).", "Together these used 84 vCPU-seconds."]}}